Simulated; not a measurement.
{"formula": "Zr8Co3Pd", "space_group": "C222", "property": "magnetic moments under pressure", "method": {"name": "r²SCAN, from cells of slightly less and more volume with the shape and atoms relaxed, at 0 K", "program": "dft", "known_error": "In our tests of r²SCAN on three strongly magnetic metals, the net moment's fall with pressure was within 12% of the measured one in two of them, but three times too small in YFe₂, and in 29 crystals whose d ln m/d ln V was 1 or more, another meta-GGA found no magnetic order in half, and typically differed by a factor of two in the rest."}, "notes": ["The remaining notes are on the crystal's structure and ground state.", "r²SCAN puts the magnetic metals Cr, Fe and Co too low in energy beside many of their compounds, so one that has been made can seem unstable, most of all where that element is among its competing phases.", "r²SCAN can give a metal moments that are too large, or that the real one lacks, and can choose the wrong order."], "caution": "The crystal's structure or ground state is in some doubt; see the notes after the results.", "values": {"log_moment_slope_with_log_volume": 7.18, "hydrostatic_bulk_modulus_GPa": 97.1}, "structure": {"cell": {"a": 5.519, "b": 9.029, "c": 9.131}, "sites": [["Zr", "4k", 0.25, 0.25, 0.5858], ["Zr", "4k", 0.25, 0.25, 0.9208], ["Zr", "8l", 0.2451, 0.4206, 0.2399], ["Co", "2a", 0, 0, 0], ["Co", "2b", 0, 0.5, 0], ["Co", "2c", 0.5, 0, 0.5], ["Pd", "2d", 0, 0, 0.5]], "relaxed_in": "r²SCAN", "starting_structure": "a calculated one, made by putting other elements into a structure from the Materials Project or the Crystallography Open Database and relaxing it with the learned potential PET-OMat"}, "ground_state": {"method": "r²SCAN", "program": "dft", "energy_above_hull_meV_per_atom": 53, "magnetic_order": "antiferromagnetic", "kind_of_order_is_decided_in_this_method": false}, "notes_on_the_results": {"notes": ["With 2% less and more volume (steps of 0.02 in ln V), and the shape and atoms relaxed, in the same magnetic order, the pressure changes by +2.01 and −1.88 GPa, which is a bulk modulus of 97.1 GPa. Each 1% of volume changes a by 0.58%, b by 0.19% and c by 0.24%.", "The integral of the spin density's size, which is 0.35 μB per atom, changes by −16.84% when squeezed and by +11.86% when stretched, so d ln m/d ln V is 7.18.", "The remaining notes are on the crystal's structure and ground state.", "The magnetic order is undecided, since the lowest states are too close to rank with confidence."]}, "run_times": {"this_property": ["r²SCAN relaxation in a fixed cell, 8 runs (24 atoms, 192 k-points, spin-polarised): from 3.3 min to 12 min (both of those: 4 steps) on 16 vCPUs, summing to 53 min."]}}